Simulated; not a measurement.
{"formula": "Ag2HgSiSe4", "space_group": "I-42m", "property": "Seebeck coefficient against doping and temperature", "of": {"carriers": "holes"}, "method": {"name": "Boltzmann equation at a constant relaxation time, on r²SCAN's bands with spin–orbit coupling and without rVV10", "program": "The DFT code and BoltzTraP2 26.3.1", "known_error": "In our tests on 18 doped crystals with gaps under 1 eV in r²SCAN, it missed 76 measured coefficients by 24 μV/K in the median, and nine in ten by under 100."}, "notes": ["BoltzTraP2 interpolated the bands from 179 k-points that symmetry leaves distinct, and misses further points near the edges by about 1 meV.", "The undoped values hang on the gap, and the coefficient above all on the assumption that electrons and holes have the same relaxation time. At 300 K they hold only for a perfect crystal, since a real one's defects can outnumber so few carriers.", "Each mass is that of one parabolic band with as many holes and the same conductivity or Seebeck coefficient. Those are of the holes alone, and count the undoped crystal's own among them.", "While one sign of carrier conducts, the coefficient depends on how the relaxation time changes with energy, and not on its length. The second set of values has scattering in proportion to the density of states, which in doped crystals missed measurements by more, nearly always falling short, and sometimes had the wrong sign.", "Doping only moves the Fermi level in the static crystal's bands, which is crude at 10²¹ per cm³. Phonon drag and polarons are left out, and whether the crystal can be so doped or so heated isn't calculated.", "The remaining notes are on the crystal's structure and ground state.", "r²SCAN+rVV10 puts Cu's and Ag's filled d levels too high, so such a compound's gap is typically 0.6 to 1.1 eV too narrow, and can close."], "caution": "Some of these results are doubtful; see the notes after them.", "values": {"net_doping_per_cm3": [1e+18, 1e+19, 1e+20, 1e+21], "seebeck_coefficient_microvolt_per_K": {"300 K": [583, 386, 193, 64], "600 K": [-85, 420, 283, 123], "900 K": [-131, 34, 322, 162]}, "seebeck_coefficient_with_scattering_by_density_of_states_microvolt_per_K": {"300 K": [395, 354, 159, 14], "600 K": [-275, -321, 172, 51], "900 K": [-154, -206, -189, 75]}, "seebeck_coefficient_by_axis_microvolt_per_K": {"a": {"300 K": [579, 382, 188, 58], "600 K": [-45, 422, 274, 112], "900 K": [-118, 59, 313, 149]}, "c": {"300 K": [743, 561, 343, 106], "600 K": [-244, 406, 393, 187], "900 K": [-173, -70, 387, 224]}}, "conductivity_over_relaxation_time_1e18_per_ohm_m_s": {"300 K": [0.031, 0.31, 3.1, 25], "600 K": [0.15, 0.29, 2.7, 23], "900 K": [0.94, 0.69, 2.3, 20]}, "conductivity_over_relaxation_time_by_axis_1e18_per_ohm_m_s": {"a": {"300 K": [0.046, 0.46, 4.5, 33], "600 K": [0.18, 0.4, 3.7, 29], "900 K": [1.1, 0.84, 3.1, 25]}, "c": {"300 K": [0.0021, 0.021, 0.29, 9.0], "600 K": [0.09, 0.073, 0.64, 9.5], "900 K": [0.65, 0.41, 0.88, 9.8]}}, "undoped_seebeck_coefficient_microvolt_per_K": {"300 K": -422, "600 K": -200, "900 K": -141}, "undoped_seebeck_coefficient_with_scattering_by_density_of_states_microvolt_per_K": {"300 K": -507, "600 K": -231, "900 K": -148}, "undoped_seebeck_coefficient_by_axis_microvolt_per_K": {"a": {"300 K": -383, "600 K": -180, "900 K": -130}, "c": {"300 K": -558, "600 K": -268, "900 K": -177}}, "undoped_conductivity_over_relaxation_time_1e18_per_ohm_m_s": {"300 K": 0.0032, "600 K": 0.21, "900 K": 1.0}, "undoped_conductivity_over_relaxation_time_by_axis_1e18_per_ohm_m_s": {"a": {"300 K": 0.0038, "600 K": 0.25, "900 K": 1.2}, "c": {"300 K": 0.0022, "600 K": 0.15, "900 K": 0.7}}, "undoped_carriers_of_each_sign_per_cm3": {"300 K": 9900000000000000.0, "600 K": 8e+17, "900 K": 4.7e+18}, "fermi_level_below_the_valence_band_top_eV": {"300 K": [-0.12, -0.06, 0.01, 0.15], "600 K": [-0.27, -0.17, -0.05, 0.13], "900 K": [-0.36, -0.29, -0.13, 0.09]}, "conductivity_mass_in_electron_masses": {"300 K": [0.9, 0.9, 0.92, 1.1], "600 K": [1.0, 1.0, 1.1, 1.2], "900 K": [1.2, 1.2, 1.2, 1.4]}, "seebeck_mass_in_electron_masses": {"300 K": [2.0, 2.0, 1.9, 2.2], "600 K": [2.1, 2.1, 2.1, 2.3], "900 K": [2.2, 2.2, 2.2, 2.3]}, "highest_power_factor_over_relaxation_time_1e10_W_per_m_K2_s": {"300 K": 12, "600 K": 34, "900 K": 52}, "doping_at_that_power_factor_per_cm3": {"300 K": 2e+20, "600 K": 9e+20, "900 K": 1e+21}, "seebeck_coefficient_at_that_power_factor_microvolt_per_K": {"300 K": 149, "600 K": 127, "900 K": 162}, "gap_of_these_bands_eV": 0.35}, "structure": {"cell": {"a": 5.823, "c": 11.99}, "sites": [["Ag", "4d", 0, 0.5, 0.25], ["Hg", "2a", 0, 0, 0], ["Si", "2b", 0, 0, 0.5], ["Se", "8i", 0.2201, 0.2201, 0.3835]], "relaxed_in": "r²SCAN+rVV10", "starting_structure": "a calculated one, made by putting other elements into a structure from the Materials Project or the Crystallography Open Database and relaxing it with the learned potential PET-OMat"}, "ground_state": {"method": "r²SCAN+rVV10", "program": "dft", "energy_above_hull_meV_per_atom": 29, "magnetic_order": "none"}, "notes_on_the_results": {"notes": ["The undoped crystal's own electrons and holes change the coefficient by 10 μV/K or more up to 10¹⁹ per cm³ at 600 K and up to 10²⁰ at 900 K, and the second set's often at heavier doping and lower temperature too. Those values, of which some even have their sign reversed, hang on the gap, and on giving electrons and holes the same relaxation time. r²SCAN usually makes a gap too narrow. HSE06 gives these bands a gap of 0.94 eV.", "The bands have a gap of 0.35 eV, against a gap of 0.34 eV without spin–orbit coupling.", "Within 0.3 eV of their top, the valence bands have maxima at the zone-boundary point k = (0.5, 0.5, 0) (one valley), at Γ (one valley, 0.02 eV lower), at Γ (one valley, 0.10 eV lower), at a point near k = (0.58, 0, 0) (4 valleys, with one spin, 0.25 eV lower) and further off at other points. Here k is in the reciprocal axes of the conventional cell. Valleys with a barrier of under 15 meV between them count as one. Where the coupling parts the spins, a valley that is named for a point may lie beside it.", "The values without an axis are for grains of all orientations side by side. It can conduct under 5% as well along c as it does at best, so the coefficient there is of little use, and a few carriers of the other sign can set it.", "The highest power factor is sought among the dopings of 10¹⁷ to 10²¹ per cm³ that give the coefficient the carriers' own sign, and leave the Fermi level within 0.5 eV of the gap. At 900 K it is still rising at one of those limits."]}, "run_times": {"this_property": ["r²SCAN single point, 2 runs (8 atoms): 10 s (75 k-points) and 15 s (200 k-points) on 4 vCPUs (AMD EPYC).", "r²SCAN single point with band energies, 2 runs (8 atoms, 147 k-points): 14 s (bands at 7 k-points) and 26 s (bands at 71 k-points) on 4 vCPUs (AMD EPYC).", "r²SCAN+SOC single point with band energies, 4 runs (8 atoms, 5×5×5 k-mesh): from 12 s (bands at 15 k-points) to 43 s (bands at 105 k-points) on 16 vCPUs (AMD EPYC), summing to 96 s.", "BoltzTraP2, band interpolation and Boltzmann transport (8 atoms, 10 bands, 179 irreducible k-points): 11 s on 4 vCPUs (AMD EPYC).", "BoltzTraP2, band interpolation and search for valleys (8 atoms, 10 bands, 179 irreducible k-points): 8 s on 4 vCPUs (AMD EPYC).", "Together these used 31 vCPU-minutes."]}}